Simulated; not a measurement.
{"formula": "LaPt", "space_group": "Pnma", "property": "plasma frequency and Fermi velocity", "method": {"name": "r²SCAN", "program": "The DFT code and BoltzTraP2 26.3.1", "known_error": "In our tests on 28 metals, its plasma frequencies missed the measured ones by 13% in the median and were mostly too high, most of all in the magnets Fe and FeSn, at 1.7 and 2.6 times the measured."}, "notes": ["BoltzTraP2 interpolated the bands from 450 irreducible k-points. The sums over the Fermi surface are at 300 K, without spin–orbit coupling. The plasma frequency is Drude's, unscreened. All electrons are taken to have one mean free path λ, which isn't calculated. Correlations that make electrons heavier are left out."], "structure": {"cell": {"a": 7.537, "b": 4.615, "c": 5.81}, "sites": [["La", "4c", 0.184, 0.25, 0.1453], ["Pt", "4c", 0.0472, 0.25, 0.6598]], "relaxed_in": "r²SCAN", "starting_structure": "a calculated one from the Alexandria database"}, "values": {"plasma_frequency_eV": 3.58, "rms_fermi_velocity_1e5_m_per_s": 4.71, "resistivity_times_mean_free_path_1e-16_ohm_m2": 18.8, "lowest_plasma_frequency_eV": 2.99, "highest_plasma_frequency_eV": 4.03, "resistivity_times_mean_free_path_along_best_axis_1e-16_ohm_m2": 14.5, "resistivity_times_mean_free_path_along_worst_axis_1e-16_ohm_m2": 25.0}, "ground_state": {"method": "r²SCAN", "program": "dft", "energy_above_hull_meV_per_atom": 0, "magnetic_order": "none"}, "notes_on_the_results": {"notes": ["The plasma frequency is 4.03 eV along b, 3.65 along a and 2.99 along c, with a root mean square of 3.58. On their own k-mesh, these sums have 0.56 states per eV and atom at the Fermi level.", "The resistivity times λ is 14.5 × 10⁻¹⁶ Ω m² along b, 19.7 along a and 25.0 along c, with a harmonic mean of 18.8."]}, "run_times": {"this_property": ["r²SCAN single point with band energies (8 atoms, 224 k-points, bands at 80 k-points): 23 s on 4 vCPUs (AMD EPYC).", "r²SCAN single point with band energies, 4 runs (8 atoms, 224 k-points): from 12 s (bands at 180 k-points) to 21 s (bands at 450 k-points) on 16 vCPUs (AMD EPYC), summing to 63 s.", "BoltzTraP2, band interpolation and Boltzmann transport, 3 runs (8 atoms, 6 bands): from 4 s (80 irreducible k-points) to 5 s (450 irreducible k-points) on 4 vCPUs (AMD EPYC), summing to 13 s.", "Together these used 19 vCPU-minutes."]}}